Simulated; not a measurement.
{"formula": "Cu2CdSnSe2S2", "space_group": "C2", "property": "point defect", "of": {"defect": "Sb on Sn's site"}, "method": {"name": "HSE06 supercell at one k-point, with the atoms held where r²SCAN left them after a search in PBEsol, and corrected for its size", "program": "VASP 6.6.1, with our DFT code for the band gap and the permittivities, our DFT code for the step to the valence-band top, and pydefect 0.10.1 for the correction", "known_error": "Twenty donors' levels were 0.13 eV from measured ones on average, but the eight deeper than 0.1 eV were 0.3 off and the worst 1.2. Any check of this hybrid's levels against measurement, here or in the notes, used r²SCAN's step from the supercell's highest filled level to the valence-band top. None was repeated with the hybrid's own step, which is used here. That step is calculated in our DFT code, and is taken to be the same in VASP."}, "notes": ["Only the nearest neighbours are listed, so longer bonds may be left out.", "The remaining notes are on the crystal's structure and ground state.", "r²SCAN puts Cu's and Ag's filled d levels too high, so such a compound's gap is typically 0.6 to 1.1 eV too narrow, and can close."], "caution": "Some of these results are doubtful; see the notes after them.", "structure": {"cell": {"a": 12.514, "b": 5.706, "c": 5.722, "beta": 116.73}, "sites": [["Cu", "4c", 0.2497, 0, 0.7203], ["Cd", "2a", 0, 0.992, 0], ["Sn", "2b", 0, 0.5105, 0.5], ["Se", "4c", 0.143, 0.2598, 0.8858], ["S", "4c", 0.1374, 0.7453, 0.3945]], "relaxed_in": "r²SCAN", "starting_structure": "a calculated one from the Open Quantum Materials Database"}, "values": {"host_band_gap_eV": 0.86, "stable_charges": [1, 0], "transition_levels": [{"charges": "+1/0", "above_valence_band_eV": 0.61, "below_conduction_band_eV": 0.25}]}, "ground_state": {"method": "r²SCAN", "program": "our DFT code", "energy_above_hull_meV_per_atom": 16, "magnetic_order": "none"}, "notes_on_the_results": {"notes": ["Charges from +1 to −1 were calculated, in a supercell of 48 atoms whose images lie 10.6 Å apart. There, at one mean-value k-point, away from Γ, VASP relaxed eleven defect structures with PBEsol, and then, with r²SCAN, the best at each charge that the defect held. A relaxation stops, often at its first step in the second functional, once it is predicted to gain under 4 meV more in the first or 8 meV in the second, and that gain is counted. One that runs out of steps may have up to 50 meV left. The size correction (after Kumagai and Oba) uses a static permittivity of 12.2 to 12.8 by axis, from our DFT code's perturbation theory with r²SCAN. That functional gives this crystal a direct gap of only 0.12 eV, so the permittivity is a rough one, from a coarse k-mesh that avoids the points of high symmetry.", "VASP then ran HSE06 on three of the defect's structures and on the perfect cell, with the atoms held. Those are the states that were stable in r²SCAN or might become so, and the hybrid hasn't tested any other charge. The valence-band top is the perfect cell's highest level, moved by HSE06's own step from its k-point to the true top, and the gap of 0.9 eV is HSE06's by our DFT code. These values leave out spin–orbit coupling, which hardly changes the ground state's gap. The step from the perfect cell's highest filled level to the valence-band top is 0.17 eV, by two HSE06 runs in our DFT code on r²SCAN's structures: the perfect supercell at its one k-point, and the crystal's own cell on a k-mesh. Having only one k-point shifts that level, usually downwards through the exact exchange, and counting the step from it cancels that error.", "As the Fermi level rises through the gap, the defect's charge goes from +1 to 0. (+1/0) lies 0.61 eV above the valence-band top and 0.25 eV below the conduction-band bottom. No negative state was found to be stable in the gap (though the crossing (0/−1) lies only 0.13 eV inside the conduction band).", "Counting from the valence-band top, the study from r²SCAN's energies, in the same gap, has (+1/0) at 0.64 eV.", "At a charge of +1, it has 2 S at 2.48 Å and 2 Se at 2.59 Å, where Sn had 2 S at 2.46 Å and 2 Se at 2.56 Å. At a charge of 0, with one unpaired electron and 72% of the atoms' spin on two S, two Se and one Sb, it has 2 S at 2.58 Å and 2 Se at 2.66 Å, where Sn had 2 S at 2.46 Å and 2 Se at 2.56 Å.", "Not every starting structure settled in the search for a distortion that traps an electron at a charge of +1, so a lower state at a charge of 0 may have been missed."]}, "run_times": {"this_property": ["Our DFT code, r²SCAN single point (8 atoms, 48 k-points): 10 s on 4 vCPUs (AMD EPYC).", "Our DFT code, HSE06 single point with band energies, 2 runs (8 atoms, 75 k-points): 2.0 min (bands at 1 k-point) and 2.0 min (bands at 5 k-points) on 16 vCPUs (AMD EPYC).", "Our DFT code, HSE06 single point (8 atoms, 75 k-points): 82 s on 16 vCPUs (AMD EPYC).", "Our DFT code, r²SCAN single point with band energies (8 atoms, 5×5×5 k-mesh, bands at 4 k-points): 16 s on 4 vCPUs (AMD EPYC).", "Our DFT code, r²SCAN DFPT permittivity and Born charges with their ground state (8 atoms, 48 k-points): 2.9 min on 16 vCPUs (AMD EPYC).", "Our DFT code, r²SCAN DFPT Γ-point phonons with their ground state (8 atoms, 48 k-points): 16 min on 16 vCPUs (AMD EPYC).", "pydefect, finite-size charge corrections, 12 runs: 2 to 3 s each on 4 vCPUs (AMD EPYC), summing to 26 s.", "Our DFT code, HSE06 single point of the perfect supercell for the step to the valence-band top (48 atoms, 1 k-point): 20 s on 16 vCPUs (Intel Xeon).", "Our DFT code, HSE06 single point with band edges for the step to the valence-band top (8 atoms, 125 k-points): 26 s on 16 vCPUs (Intel Xeon).", "Its runs, timed or not, include those on the perfect crystal, and the semilocal search for the defect's structures."]}}